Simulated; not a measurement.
{"formula": "Cs2TlAgBr6", "space_group": "Fm-3m", "property": "the band gap as a Kohn–Sham gap plus an explicit derivative discontinuity", "method": {"name": "the GLLB-SC potential, starting from the crystal as relaxed in r²SCAN+rVV10", "program": "GPAW 26.7.0", "run_in": "GLLB-SC", "in_general": "Kuisma and colleagues' potential (2010) models exact exchange, and jumps when an electron is added. It runs self-consistently on the ground state's structure, in any antiferromagnetic order, without spin–orbit coupling. Against measured gaps (Tran and Blaha's list, 2017), at measured cells, ours err by 0.35 eV without bias for 29 common s–p semiconductors. They average 0.8 eV too high for 19 wide-gap insulators, and 0.9 too low for four copper(I) compounds. GPAW gives the levels and the discontinuity, and our own scripts find the band edges. Any check in JDFTx uses pseudopotentials from an atomic solver of our own, since it can't read GPAW's files."}, "structure": {"cell": {"a": 11.046}, "sites": [["Cs", "8c", 0.25, 0.25, 0.25], ["Tl", "4a", 0, 0, 0], ["Ag", "4b", 0.5, 0.5, 0.5], ["Br", "24e", 0.2521, 0, 0]], "relaxed_in": "r²SCAN+rVV10", "starting_structure": "a calculated one from the Materials Project"}, "values": {"band_gap_in_GLLB-SC_in_eV": 0, "excess_of_the_least_direct_gap_over_the_band_gap_in_GLLB-SC_in_eV": null}, "notes_on_the_results": {"notes": ["Band gap in GLLB-SC, by GPAW, on the structure that r²SCAN+rVV10 gave: none, as the valence and conduction bands overlap, by at least 0.17 eV. The valence bands' top is at Γ, and the conduction bands' bottom at a point near k = (0.16, 0.16, 0.16). The bands cross or nearly do, for instance at Γ. It was run without spin, as the ground state has no moments, so a gap that needs moments, as a Mott insulator's does, would be missed. Here k is in the reciprocal axes of the conventional cell.", "With no gap between the Kohn–Sham levels, there is no derivative discontinuity to add.", "Band gap in r²SCAN+rVV10 itself, by our DFT code in the ground state: none, as the valence and conduction bands overlap, by at least 0.19 eV. The valence bands' top is at Γ, and the conduction bands' bottom at a point near k = (0.17, 0.17, 0.17). The bands cross or nearly do, for instance at Γ."]}, "run_times": {"this_calculation": ["GPAW, GLLB-SC ground state and band-edge search (10 atoms, 4×4×4 k-mesh): 6.0 min on 16 vCPUs (AMD EPYC)."]}}